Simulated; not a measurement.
{"step": "CH3CCH2* → CH3CCH* + H*", "face": "NiAl(100)", "about": "Part of a network of reactions for the thermal atomic layer deposition of NiAl on itself. The slab was cut from the crystal at rev-vdW-DF2's lattice (a = 2.881 Å), and is 8.6 Å thick, with its lowest 57% of atoms held and Al outermost. In rev-vdW-DF2 its surface energy is 26% above that of the lowest face that was tried, (110), at chemical potentials midway between those of the film's equilibria with its two neighbouring solids. In rev-vdW-DF2's tests of this slab with Cl, CO and an adatom, a finer k-mesh than the energies' moved an energy of adsorption by up to 0.02 eV (1.4%), a wider cell (where the site was the same) by 0.007 eV (0.4%), and more held layers by 0.03 eV (1.9%), where the percentages are of those energies' mean size.", "method": "Plane-wave PAW DFT in our DFT code. rev-vdW-DF2 made the structures and vibrations, from starts that learned potentials proposed, and r²SCAN+rVV10, optB88-vdW and RPBE are single points on those structures. optB88-vdW is close kin to rev-vdW-DF2, so their agreement shows little, and RPBE has no dispersion, so it binds large fragments too weakly. A star marks what is adsorbed. Each fragment is alone in its cell on a clean face, where a film that grows is crowded and rough. Energies are electronic, with no zero-point energy unless they say so. The slab is Al48Ni36, with its lowest 48 atoms held, in a cell of 1.00 nm² by 25 Å, with a dipole correction. Its k-mesh is 2×2 shifted for structures and 3×3 shifted for energies, which are extrapolated from a Gaussian smearing of 0.2 eV. Each energy had a search for lower electronic states. rev-vdW-DF2's also tested for a magnet, and the other methods have spin only where it found one. Wavenumbers are with the slab held still, so by the reduced mass the stretch of a bond to one of its atoms is too low, by up to about half where that atom is much the lighter. Reactants and products are each at their lowest found, and apart, from runs that aren't among those timed here. Atoms count as bonded within 1.22 times the sum of their covalent radii plus 0.1 Å, and hollows of different stacking aren't told apart.", "search": "The learned potential PET-MAD began 18 scans and 40 guesses with the bonds half made, and refined the lowest, which it also tried at 24 other places. Another learned potential climbed from 32 copies of the lowest tops. DFT tried 1 of the lowest paths, and a lower one may exist. Moves between sites and conformers are taken to be faster than the step. One calculator jumped between all these structures, which is the likely cause of any warning on its trajectory's energy.", "known_errors": ["Against 15 barriers of small molecules on Ru, Rh, Ir and NiAl, derived from measurements (three are those of functionals that match molecular beams, one of them RPBE), the mean absolute error was 0.41 eV (46% of the mean size) in rev-vdW-DF2, 0.50 (55%) in r²SCAN+rVV10, 0.35 (39%) in optB88-vdW and 0.16 (18%) in RPBE. On average rev-vdW-DF2 put the 7 from the gas 0.56 eV (77%) too low, the 5 splittings on the surface 0.29 eV (31%) too low and the 3 recombinations 0.28 eV (22%) too high. In rev-vdW-DF2, 29 differences between them of over 0.2 eV (0.87 on average) were 58% off, and 86% had the right sign. So rev-vdW-DF2 missed our pass mark (0.2 eV and 25%, with differences under 50% off and 85% right in sign). RPBE met it. Trends between faces are barely tested. No measured case had a halogen, a precursor or a large ligand, or was on Mo or a silicide.", "A random 162 steps were searched again on PET-MAD alone, about three times as hard and from another seed. In rev-vdW-DF2 its top was over 0.1 eV lower (about 14% of a typical barrier) in 24, and that much higher in 11. Only 10 of the lower ones were converged saddles that lead to the products, and those were at most 0.5 eV lower.", "As a test of the program alone, VASP made r²SCAN+rVV10 single points on the same structures for 1099 steps of smaller fragments without spin. Its barriers differed from our DFT code's by a mean 0.004 eV (0.6% of their mean size), and by at most 0.03."], "outcome": "The top is a saddle that was converged on DFT's forces, with a negative curvature along its mode. DFT relaxations from its two sides gave the structures before and after it. Those could stop at 0.05 eV/Å, so either may be a shelf and no true minimum.", "top_above_the_reactants_eV": {"rev-vdW-DF2": 0.51, "r²SCAN+rVV10": 0.56, "optB88-vdW": 0.48, "RPBE": 0.57, "range": "0.09 eV, 17% of their mean size (0.08 eV without RPBE)"}, "reaction_energy_eV": {"rev-vdW-DF2": -0.35, "r²SCAN+rVV10": -0.25, "optB88-vdW": -0.43, "RPBE": -0.31, "range": "0.18 eV, 54% of their mean size (0.18 eV without RPBE)", "signs": "agree"}, "rates": {"about": "By transition-state theory, at kT/h over the highest in free energy of the top and the two sides, with no tunnelling, diffusion or count of equivalent paths. Where two fragments meet, a constant is per site, and is to be multiplied by both coverages. The adsorbate's atoms vibrate harmonically on a rigid slab, with imaginary modes and those under 50 cm⁻¹ raised to that, which understates the entropy of what is loosely bound.", "°C": [200, 300, 400], "forward": {"rev-vdW-DF2_zero_point_change_to_the_top_eV": -0.1, "rev-vdW-DF2_prefactor_over_the_top_at_300_°C_per_s": "6.9e+12", "log10_rate_constant_per_s": {"rev-vdW-DF2": [8.5, 9.3, 9.8], "r²SCAN+rVV10": [8.0, 8.9, 9.5], "optB88-vdW": [8.8, 9.5, 10.0], "RPBE": [7.9, 8.8, 9.4], "range": [0.9, 0.7, 0.6], "range_without_RPBE": [0.8, 0.6, 0.5]}}, "backward": {"rev-vdW-DF2_zero_point_change_to_the_top_eV": 0.0, "rev-vdW-DF2_prefactor_over_the_top_at_300_°C_per_s": "8.3e+12", "log10_rate_constant_per_s": {"rev-vdW-DF2": [3.8, 5.4, 6.5], "r²SCAN+rVV10": [4.3, 5.8, 6.9], "optB88-vdW": [3.2, 4.9, 6.1], "RPBE": [3.6, 5.2, 6.4], "range": [1.1, 0.9, 0.8], "range_without_RPBE": [1.1, 0.9, 0.8]}}}, "in_rev-vdW-DF2": {"apart": {"CH3CCH2*": "C to 2 Al (×2)", "CH3CCH*": "C to 2 Al (×2)", "H*": "H to 1 Al"}, "along_the_path": {"before": {"eV_against_the_top_on_the_structures_mesh": -0.52, "parting_C1–H3_Å": 1.13, "bonded": "C to 2 Al (×2)"}, "top": {"eV_against_the_top_on_the_structures_mesh": 0.0, "parting_C1–H3_Å": 1.76, "bonded": "C to 1 Al; H to 1 Al; C to 2 Al"}, "after": {"eV_against_the_top_on_the_structures_mesh": -0.49, "parting_C1–H3_Å": 3.03, "bonded": "C to 2 Al (×2); H to 1 Al"}}, "at_the_top": {"bonds_to_the_slab_Å": {"C1–Al(s)": [2.05], "H3–Al(s)": [1.67], "C4–Al(s)": [2.08, 2.1]}, "own_bonds_Å": {"C1–H2": 1.11, "C1–C4": 1.44, "C4–C5": 1.52, "C5–H6": 1.1, "C5–H7": 1.1, "C5–H8": 1.11}, "bader_charge_e": -2.27, "bader_charges_e": {"C1": -0.69, "H2": 0.03, "H3": -0.54, "C4": -1.07, "C5": 0.02, "H6": -0.01, "H7": -0.02, "H8": -0.0}, "work_function_eV": {"clean": 4.22, "with_it": 4.08}, "largest_move_of_a_slab_atom_Å": 0.24, "wavenumbers_cm-1": "676i 129 156 196 233 284 352 389 577 692 876 919 997 1015 1145 1193 1347 1425 1433 1557 2893 2914 2946 2965", "structure_Å": "C1 0.00 0.00 1.61; H2 -0.44 0.08 2.62; H3 0.07 1.76 1.68; C4 1.34 -0.51 1.56; C5 2.06 -0.72 2.89; H6 1.47 -1.35 3.58; H7 3.04 -1.21 2.76; H8 2.24 0.25 3.39; Al(s) -1.27 -0.30 0.03; Al(s) 0.18 2.06 0.04; Al(s) 2.52 0.33 0.04; Al(s) 1.10 -1.91 0.04"}}, "run_times": ["a search for a fragment's poses with the learned potential PET-MAD (92 atoms): 461 s on 16 vCPUs (AMD EPYC).", "a search for a step's saddles with the learned potential PET-MAD (92 atoms): 1,332 s on 16 vCPUs (Intel Xeon).", "rev-vdW-DF2 search for a saddle and its ends in our DFT code, with the learned potential PET-MAD choosing the steps (92 atoms): 557 s on 16 vCPUs (Intel Xeon).", "rev-vdW-DF2 relaxation of a slab in our DFT code (84 atoms): 53 s on 16 vCPUs (Intel Xeon).", "rev-vdW-DF2 single point on a slab in our DFT code, with a search for lower electronic states, 3 runs (84 to 92 atoms): 25 to 516 s each on 16 vCPUs (AMD EPYC, Intel Xeon).", "r²SCAN+rVV10 single point on a slab in our DFT code, with a search for lower electronic states, 2 runs (84 to 92 atoms): 214 to 250 s each on 16 vCPUs (Intel Xeon).", "optB88-vdW single point on a slab in our DFT code, with a search for lower electronic states, 2 runs (84 to 92 atoms): 37 to 42 s each on 16 vCPUs (AMD EPYC).", "RPBE single point on a slab in our DFT code, with a search for lower electronic states, 2 runs (84 to 92 atoms): 28 to 58 s each on 16 vCPUs (AMD EPYC, Intel Xeon).", "searches for saddles and their ends with a learned potential, and not DFT (92 atoms): 11 s on one shared H100.", "rev-vdW-DF2 force constants of an adsorbate by finite differences in our DFT code, 2 runs (92 atoms): 264 to 266 s each on 16 vCPUs (AMD EPYC)."]}